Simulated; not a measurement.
{"formula": "La5MgIn6", "space_group": "Immm", "property": "plasma frequency and Fermi velocity", "method": {"name": "r²SCAN", "program": "The DFT code and BoltzTraP2 26.3.1", "known_error": "In our tests on 28 metals, its plasma frequencies missed the measured ones by 13% in the median and were mostly too high, most of all in the magnets Fe and FeSn, at 1.7 and 2.6 times the measured."}, "notes": ["BoltzTraP2 interpolated the bands from 1734 irreducible k-points. The sums over the Fermi surface are at 300 K, without spin–orbit coupling. The plasma frequency is Drude's, unscreened. All electrons are taken to have one mean free path λ, which isn't calculated. Correlations that make electrons heavier are left out."], "structure": {"cell": {"a": 5.525, "b": 7.752, "c": 16.517}, "sites": [["La", "2a", 0, 0, 0], ["La", "4i", 0, 0, 0.3215], ["La", "4j", 0.5, 0, 0.1624], ["Mg", "2d", 0.5, 0, 0.5], ["In", "4h", 0, 0.2158, 0.5], ["In", "8l", 0, 0.2724, 0.1544]], "relaxed_in": "r²SCAN", "starting_structure": "a calculated one from the Alexandria database"}, "values": {"plasma_frequency_eV": 2.81, "rms_fermi_velocity_1e5_m_per_s": 4.03, "resistivity_times_mean_free_path_1e-16_ohm_m2": 27.8, "lowest_plasma_frequency_eV": 2.33, "highest_plasma_frequency_eV": 3.46, "resistivity_times_mean_free_path_along_best_axis_1e-16_ohm_m2": 19.4, "resistivity_times_mean_free_path_along_worst_axis_1e-16_ohm_m2": 40.2}, "ground_state": {"method": "r²SCAN", "program": "dft", "energy_above_hull_meV_per_atom": 74, "magnetic_order": "none"}, "notes_on_the_results": {"notes": ["The plasma frequency is 3.46 eV along a, 2.51 along b and 2.33 along c, with a root mean square of 2.81. On their own k-mesh, these sums have 0.55 states per eV and atom at the Fermi level.", "The resistivity times λ is 19.4 × 10⁻¹⁶ Ω m² along a, 31.7 along b and 40.2 along c, with a harmonic mean of 27.8."]}, "run_times": {"this_property": ["r²SCAN single point with band energies, 9 runs (12 atoms, 135 k-points): from 12 s (bands at 110 k-points) to 3.5 min (bands at 1,734 k-points) on 16 vCPUs, summing to 7.3 min.", "BoltzTraP2, band interpolation and Boltzmann transport, 5 runs (12 atoms, 7 bands): from 2 s (42 irreducible k-points) to 15 s (1,734 irreducible k-points) on 4 vCPUs (Intel Xeon), summing to 26 s.", "Together these used 2.0 vCPU-hours."]}}